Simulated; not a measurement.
{"formula": "La2Se3", "space_group": "Pnma", "property": "band gap under pressure", "method": {"name": "r²SCAN+rVV10, from cells of slightly less and more volume with the shape and atoms relaxed, at 0 K", "program": "dft", "known_error": "In our tests of r²SCAN on nine mostly stiff crystals without moments, the gap's dE/d ln V was on average 1.0 eV from the measured one and its dE/dP 7 meV per GPa, though a soft crystal's error per GPa can be many times that."}, "caution": "The crystal's structure or ground state is in some doubt; see the notes after the results.", "values": {"gap_slope_with_pressure_meV_per_GPa": -34.9, "gap_slope_with_log_volume_eV": 2.27, "least_direct_gap_slope_with_log_volume_eV": 2.27, "hydrostatic_bulk_modulus_GPa": 64.9}, "structure": {"cell": {"a": 11.632, "b": 4.265, "c": 11.305}, "sites": [["La", "4c", 0.0091, 0.25, 0.1862], ["La", "4c", 0.1917, 0.25, 0.5059], ["Se", "4c", 0.1213, 0.25, 0.9439], ["Se", "4c", 0.2709, 0.25, 0.2016], ["Se", "4c", 0.4526, 0.25, 0.8738]], "relaxed_in": "r²SCAN+rVV10", "starting_structure": "a calculated one from the Alexandria database"}, "ground_state": {"method": "r²SCAN+rVV10", "program": "dft", "energy_above_hull_meV_per_atom": 0, "band_gap_eV": 0.84, "magnetic_order": "none"}, "notes_on_the_results": {"notes": ["With 2% less and more volume (steps of 0.02 in ln V), and the shape and atoms relaxed, the pressure changes by +1.36 and −1.24 GPa, which is a bulk modulus of 64.9 GPa. Each 1% of volume changes a by 0.25%, b by 0.28% and c by 0.47%.", "The r²SCAN+rVV10 gap changes by −45 meV when squeezed and by +46 meV when stretched, so dE/d ln V is 2.27 eV and dE/dP is −34.9 meV per GPa.", "The gap stays direct, so the least direct gap has nearly the same slope.", "The remaining notes are on the crystal's structure and ground state.", "Learned potentials relaxed some other structures of this formula and put them higher, and DFT didn't calculate them, so one may still be lower.", "At its size, the gap in r²SCAN+rVV10 is typically 20 to 40% too narrow, by our tests, and can be under half the real one."]}, "run_times": {"this_property": ["r²SCAN+rVV10 relaxation in a fixed cell, 6 runs (20 atoms, 84 k-points): from 10 s (1 step) to 98 s (4 steps) on 16 vCPUs, summing to 3.9 min.", "r²SCAN+rVV10 single point with band energies, 3 runs (20 atoms, 40 k-points, bands at 14 k-points): 7 to 23 s each on 16 vCPUs, summing to 48 s.", "Together these used 74 vCPU-minutes."]}}